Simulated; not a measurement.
{"formula": "Y6Rh2Ag", "space_group": "Immm", "property": "magnetic ground state among collinear orders", "method": {"name": "r²SCAN", "program": "dft", "known_error": "On metals with no moment on V to Ni or in an f shell in our tests, it told rightly whether a magnet has a net moment or is an antiferromagnet in 4 of 7, gave moments to 7 of 18 that have no magnetic order, and made weak magnets' moments several times too large. Its competing phases and elements may have used any of our builds. Put on one zero, their energies agreed within 0.13 meV per atom in nine of ten, but about one magnetic run in fifty ended in another state."}, "notes": ["The moments are spins alone, and a site's is that within a sphere whose radius is about 0.4 of its atom's shortest bond.", "A label such as Y2 counts that element's sites, in the structure's order."], "caution": "Some of these results are doubtful; see the notes after them.", "values": {"magnetic_order": "ferromagnetic", "kind_of_order_is_decided_in_this_method": false, "net_moment_μB_per_formula_unit": 0.69, "magnetisation_T": 0.035, "site_moments_μB": {"Y2": 0.03, "Ag1": 0.06}, "spin_polarisation_at_fermi_level_percent": -5, "list_of_orders": [{"order": "parallel spins", "energy_meV_per_magnetic_atom": 0}, {"order": "no moments", "energy_meV_per_magnetic_atom": 2.3}]}, "structure": {"cell": {"a": 9.362, "b": 9.666, "c": 10.236}, "sites": [["Y", "8l", 0, 0.305, 0.2368], ["Y", "8m", 0.1907, 0, 0.1712], ["Y", "8n", 0.283, 0.3217, 0], ["Rh", "4g", 0, 0.1657, 0], ["Rh", "4i", 0, 0, 0.3709], ["Ag", "2b", 0, 0.5, 0.5], ["Ag", "2d", 0.5, 0, 0.5]], "relaxed_in": "r²SCAN", "starting_structure": "a calculated one from the Alexandria database"}, "ground_state": {"method": "r²SCAN", "program": "dft", "energy_above_hull_meV_per_atom": 29}, "notes_on_the_results": {"notes": ["By their coarse meshes of k-points, the list's energies can be several meV off.", "The polarisation is averaged over about 0.1 eV, and is negative since it favours the minority spin.", "The magnetic order is undecided, since the lowest states are too close to rank with confidence. One of them has no moments, and the values are for another. DFT often gives a metal weak moments that the real one lacks, so this one's may not be real.", "This is the lowest state found from 11 collinear starts. The list's distances and energies, per magnetic atom, are from rougher runs with fewer k-points, on the structure relaxed from parallel spins. With the full k-points, and relaxed only where that promised a gain, the best other state lies 2.4 meV per magnetic atom higher. Most of the moment lies outside the spheres of the atoms that count as magnetic, so these energies aren't couplings between those atoms' spins. The atoms that count as magnetic here are 1/3 of the Y and half of the Ag."]}}